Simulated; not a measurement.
{"formula": "Mn2Pd6Ag", "space_group": "C2/m", "property": "electric field gradients and quadrupole couplings", "method": {"name": "r²SCAN", "program": "our DFT code", "known_error": "In our tests on 74 crystals, none a known magnet or with a U, 83 quadrupole couplings lay typically 10% from the measured ones, but small ones can be far off, and in four salts with nearly degenerate d orbitals Fe's Mössbauer splittings were mostly 1.6 to 3 times too large."}, "notes": ["The gradients are for atoms at rest. Vzz is the tensor's principal value of largest size. A coupling is the size of eQVzz/h, for the isotope's tabulated quadrupole moment Q (Stone, IAEA, INDC(NDS)-0833, 2021). A site's number counts its element's sites in the structure's order.", "The gradients are those of the magnetic state, whose order, uneven filling of the orbitals or slight distortion can give a site a gradient or an asymmetry that the structure's symmetry forbids. Where it makes a site's atoms differ, the largest is given. An NQR line leaves out the hyperfine field of that order, which would split it.", "The remaining notes are on the crystal's structure and ground state.", "r²SCAN can give a metal moments that are too large, or that the real one lacks, and can choose the wrong order."], "caution": "Some of these results are doubtful; see the notes after them.", "structure": {"cell": {"a": 8.607, "b": 4.005, "c": 8.245, "beta": 106.3}, "sites": [["Mn", "4i", 0.3246, 0, 0.7697], ["Pd", "4i", 0.0036, 0, 0.334], ["Pd", "4i", 0.3342, 0, 0.4449], ["Pd", "4i", 0.3363, 0, 0.1104], ["Ag", "2a", 0, 0, 0]], "relaxed_in": "r²SCAN", "starting_structure": "a calculated one from the Alexandria database"}, "values": {"sites": {"Mn": {"Vzz_1e21_V_per_m2": -0.66, "asymmetry": 0.0, "Vzz_axis": "at 40° to its shortest bond (to Pd)", "isotope": "55Mn", "quadrupole_coupling_size_MHz": 5.27, "highest_NQR_line_MHz": 1.58}, "Pd1": {"Vzz_1e21_V_per_m2": 2.78, "asymmetry": 0.06, "isotope": "105Pd", "quadrupole_coupling_size_MHz": 44.3, "highest_NQR_line_MHz": 13.3}, "Pd2": {"Vzz_1e21_V_per_m2": 2.2, "asymmetry": 0.19, "isotope": "105Pd", "quadrupole_coupling_size_MHz": 35.2, "highest_NQR_line_MHz": 10.5}, "Pd3": {"Vzz_1e21_V_per_m2": 4.15, "asymmetry": 0.07, "isotope": "105Pd", "quadrupole_coupling_size_MHz": 66.3, "highest_NQR_line_MHz": 19.9}, "Ag": {"Vzz_1e21_V_per_m2": -4.03, "asymmetry": 0.02}}}, "ground_state": {"method": "r²SCAN", "program": "our DFT code", "energy_above_hull_meV_per_atom": 26, "magnetic_order": "antiferromagnetic"}, "notes_on_the_results": {"notes": ["By Löwdin's projections, Mn's d orbitals hold 5.39 electrons, and dxy + dx²−y² − (dxz + dyz)/2 − dz² is 0.00, with z along the axis of Vzz. These counts move charge from anions to cations, so they compare only between sites with like neighbours, and to about 0.03 electron. A positive imbalance makes Vzz more positive, but uneven p orbitals, which aren't counted, often outweigh it.", "The gradient at Pd1, Pd2 and Pd3 is what is left of large parts that cancel. In our repeats of gradients over 0.3 × 10²¹ V/m² that passed our other checks, our DFT code's and VASP's sizes differed by over a quarter at 3 of 36 sites of Pd and 12 of 55 of Pt.", "At Pd1, Pd2, Pd3 and Ag, a coarser mesh of k-points may change the gradient by up to a quarter, or by 0.04 × 10²¹ V/m² where it is small."]}, "run_times": {"this_property": ["Our DFT code, r²SCAN single point with electric field gradients, 2 runs (9 atoms, spin-polarised): 2.3 min (1,512 k-points) and 5.6 min (2,800 k-points) on 16 vCPUs (AMD EPYC).", "Our DFT code, r²SCAN single point (9 atoms, 675 k-points, spin-polarised): 85 s on 16 vCPUs (AMD EPYC).", "Together these used 2.5 vCPU-hours."]}}